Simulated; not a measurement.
{"formula": "YbMn2Si2", "space_group": "I4/mmm", "property": "relaxed structure and formation energy", "method": {"name": "r²SCAN", "program": "dft", "known_error": "On magnetic metals in our tests, it missed measured formation enthalpies by 0.08 eV per atom and volumes by 2% on average."}, "notes": ["A learned potential took the relaxation's first steps, and DFT finished it. No distortion of lower symmetry was looked for, except any that an order of spins or orbitals brings, so the crystal may be unstable against one.", "The values with spin–orbit coupling rest on a further run, with no atom moved and the spins started along c. All the others leave it out.", "The hull is built from a list of measured and predicted phases of these elements, in the same method. Most of those were relaxed by a learned potential and then loosely by DFT, which in a few left the potential's cell as it was.", "In our tests the cohesive energies of 22 transition metals missed by 0.4 eV per atom on average, and a compound carries its elements' errors in proportion.", "The states at the Fermi level are averaged over about 0.1 eV.", "The formation energy is relative to fcc Yb, antiferromagnetic δ-Mn (lower in r²SCAN than its usual form) and diamond Si.", "Our list of phases has no other structure of this formula, so none was compared.", "r²SCAN binds trivalent Yb too weakly, by about 0.6 eV for each Yb atom beyond its usual error, and divalent YbCl₂ by 0.4, in our tests against measurement. It also puts Yb's filled 4f levels too high, which narrows the gap of a compound of divalent Yb or closes it.", "r²SCAN can give a metal moments that are too large, or that the real one lacks, and can choose the wrong order.", "r²SCAN's large moments on Mn made several metals' volumes over 5% too large in our tests."], "caution": "Some of these results are doubtful; see the notes after them.", "values": {"formation_energy_eV_per_atom": -0.575, "energy_above_hull_meV_per_atom": 0, "cohesive_energy_eV_per_atom": 4.14, "band_gap_eV": 0.0, "states_at_fermi_level_per_eV_per_atom": 0.56, "unenhanced_sommerfeld_coefficient_mJ_per_K2_per_mol_of_atoms": 1.32, "density_g_per_cm3": 6.74, "volume_Å3_per_atom": 16.72, "magnetic_order": "antiferromagnetic", "kind_of_order_is_decided_in_this_method": true, "net_moment_μB_per_formula_unit": 0.0, "formation_energy_with_spin_orbit_eV_per_atom": -0.584, "band_gap_with_spin_orbit_eV": 0.0, "states_at_fermi_level_with_spin_orbit_per_eV_per_atom": 0.9, "dimensions_of_bonding": 3, "is_polar": false, "nearest_neighbours_Å": {"Si–Si": 2.38, "Mn–Si": 2.45, "Yb–Si": 3.07}, "neighbours": {"Yb": "8 Si at 3.07 Å and 8 Mn at 3.29 Å", "Mn": "4 Si at 2.45 Å, 4 Mn at 2.83 Å and 4 Yb at 3.29 Å", "Si": "1 Si at 2.38 Å, 4 Mn at 2.45 Å and 4 Yb at 3.07 Å"}, "lowest_mixture_of_other_formulas": [{"formula": "Mn5Si3", "space_group": "P6_3/mcm", "share_of_atoms": 0.533, "formation_energy_eV_per_atom": -0.378, "structure_is_from": "the Materials Project"}, {"formula": "YbSi", "space_group": "Cmcm", "share_of_atoms": 0.267, "formation_energy_eV_per_atom": -0.732, "structure_is_from": "the Materials Project"}, {"formula": "YbMnSi", "space_group": "Pnma", "share_of_atoms": 0.2, "formation_energy_eV_per_atom": -0.566, "structure_is_from": "the Materials Project"}], "energy_above_that_mixture_meV_per_atom": -65}, "structure": {"cell": {"a": 4.003, "c": 10.434}, "sites": [["Yb", "2a", 0, 0, 0], ["Mn", "4d", 0, 0.5, 0.25], ["Si", "4e", 0, 0, 0.3857]], "relaxed_in": "r²SCAN", "before_relaxation": {"source": "a calculated one from the Materials Project", "space_group": "I4/mmm", "cell": {"a": 3.93, "c": 10.342}, "sites": [["Yb", "2a", 0, 0, 0], ["Mn", "4d", 0, 0.5, 0.25], ["Si", "4e", 0, 0, 0.3767]]}}, "measured": ["The measured magnetic order of its Mn atoms is antiferromagnetic (quoted by Nirmala et al., arXiv:cond-mat/0501450, 2005).", "The measured Néel temperature of its Mn atoms is 526 K (quoted by Nirmala et al., arXiv:cond-mat/0501450, 2005).", "The measured hardness is 7.9 GPa, a Vickers hardness on the (001) face, by indentation, on a single crystal (quoted by Okada et al., Transactions of the Kokushikan University Faculty of Engineering, 2005).", "A real order can be non-collinear, or repeat over a longer distance than any of the few arrangements that are calculated."], "notes_on_the_results": {"notes": ["The relaxed crystal is itself among the listed phases, one from the Materials Project, and the Materials Project or the COD lists a sample in its space group.", "Spin–orbit coupling's change in the states at the Fermi level is so large that it may come from a sharp peak in the density of states, and is then unreliable."]}, "run_times": {"relaxation_and_ground_state": ["r²SCAN single point, 23 runs: from 9 s (5 atoms, 576 k-points, light settings) to 8.4 min (5 atoms, 1,125 k-points, spin-polarised) on 4 vCPUs (Intel Xeon), summing to 46 min.", "r²SCAN single point, 3 runs (spin-polarised, light settings): from 26 s (10 atoms, 288 k-points) to 12 min (20 atoms, 144 k-points) on 16 vCPUs (Intel Xeon), summing to 13 min.", "r²SCAN relaxation, 3 runs (5 atoms, 512 k-points, spin-polarised): from 6.2 min (7 steps) to 13 min (8 steps) on 4 vCPUs (Intel Xeon), summing to 25 min.", "r²SCAN single point with band energies (5 atoms, 1,125 k-points, bands at 284 k-points, spin-polarised): 37 s on 16 vCPUs (Intel Xeon).", "r²SCAN single point with density of states (5 atoms, 243 k-points, 1,944-point k-mesh for the density of states, spin-polarised): 32 s on 4 vCPUs (Intel Xeon).", "r²SCAN+SOC single point with density of states (5 atoms, 243 k-points, 1,944-point k-mesh for the density of states): 1.8 min on 16 vCPUs (Intel Xeon).", "Together these used 8.8 vCPU-hours."]}}